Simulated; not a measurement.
{"formula": "La2CuScS5", "space_group": "Pnma", "property": "electric field gradients and quadrupole couplings", "method": {"name": "r²SCAN", "program": "dft", "known_error": "In our tests on 74 crystals, 83 quadrupole couplings of various elements lay typically 10% from the measured ones, and within 25% four times in five, though small ones can be far off."}, "notes": ["The gradients are for atoms at rest. Vzz is the tensor's principal value of largest size. A coupling is the size of eQVzz/h, for the isotope's tabulated quadrupole moment Q (Stone, IAEA, INDC(NDS)-0833, 2021). A site's number counts its element's sites in the structure's order.", "The remaining notes are on the crystal's structure and ground state.", "r²SCAN puts Cu's and Ag's filled d levels too high, so such a compound's gap is typically 0.6 to 1.1 eV too narrow, and can close."], "caution": "Some of these results are doubtful; see the notes after them.", "values": {"sites": {"La1": {"Vzz_1e21_V_per_m2": 3.91, "asymmetry": 0.7, "isotope": "139La", "quadrupole_coupling_size_MHz": 19.5, "highest_NQR_line_MHz": 3.96}, "La2": {"Vzz_1e21_V_per_m2": 6.25, "asymmetry": 0.24, "isotope": "139La", "quadrupole_coupling_size_MHz": 31.1, "highest_NQR_line_MHz": 6.63}, "Cu": {"Vzz_1e21_V_per_m2": -2.16, "asymmetry": 0.95, "Vzz_axis": "towards a neighbouring S", "isotope": "63Cu", "quadrupole_coupling_size_MHz": 11.5, "highest_NQR_line_MHz": 6.57}, "Sc": {"Vzz_1e21_V_per_m2": 1.21, "asymmetry": 0.53, "isotope": "45Sc", "quadrupole_coupling_size_MHz": 6.46, "highest_NQR_line_MHz": 1.34}, "S1": {"Vzz_1e21_V_per_m2": -2.18, "asymmetry": 0.36, "isotope": "33S", "quadrupole_coupling_size_MHz": 3.66, "highest_NQR_line_MHz": 1.87}, "S2": {"Vzz_1e21_V_per_m2": -4.23, "asymmetry": 0.1, "isotope": "33S", "quadrupole_coupling_size_MHz": 7.09, "highest_NQR_line_MHz": 3.55}, "S3": {"Vzz_1e21_V_per_m2": -2.77, "asymmetry": 0.49, "isotope": "33S", "quadrupole_coupling_size_MHz": 4.64, "highest_NQR_line_MHz": 2.41}, "S4": {"Vzz_1e21_V_per_m2": -1.77, "asymmetry": 0.94, "isotope": "33S", "quadrupole_coupling_size_MHz": 2.97, "highest_NQR_line_MHz": 1.69}, "S5": {"Vzz_1e21_V_per_m2": 1.35, "asymmetry": 0.48, "isotope": "33S", "quadrupole_coupling_size_MHz": 2.27, "highest_NQR_line_MHz": 1.18}}}, "structure": {"cell": {"a": 11.513, "b": 3.917, "c": 16.993}, "sites": [["La", "4c", 0.0177, 0.25, 0.1784], ["La", "4c", 0.3669, 0.25, 0.0938], ["Cu", "4c", 0.4149, 0.25, 0.4995], ["Sc", "4c", 0.3057, 0.25, 0.8629], ["S", "4c", 0.0111, 0.25, 0.6943], ["S", "4c", 0.1038, 0.25, 0.9275], ["S", "4c", 0.117, 0.25, 0.4602], ["S", "4c", 0.2565, 0.25, 0.2764], ["S", "4c", 0.3169, 0.25, 0.615]], "relaxed_in": "r²SCAN", "starting_structure": "a guess, made by putting other elements into another crystal's structure, and relaxing or resizing it with learned potentials"}, "ground_state": {"method": "r²SCAN", "program": "dft", "energy_above_hull_meV_per_atom": 0, "magnetic_order": "none"}, "notes_on_the_results": {"notes": ["By Löwdin's projections, Cu's d orbitals hold 9.77 electrons, and dxy + dx²−y² − (dxz + dyz)/2 − dz² is +0.04, with z along the axis of Vzz. These counts move charge from anions to cations, so they compare only between sites with like neighbours, and to about 0.03 electron. A positive imbalance makes Vzz more positive, but uneven p orbitals, which aren't counted, often outweigh it.", "Where the asymmetry is near 1, Vzz's sign and axis say little."]}, "run_times": {"this_property": ["r²SCAN single point with electric field gradients (36 atoms, 60 k-points): 21 s on 16 vCPUs (AMD EPYC).", "r²SCAN single point (36 atoms, 60 k-points): 37 s on 16 vCPUs (Intel Xeon).", "Together these used 15 vCPU-minutes."]}}